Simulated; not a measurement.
{"formula": "Ca2GaTaO6", "space_group": "P2_1/c", "property": "lattice thermal conductivity", "of": {"temperature_K": 600}, "method": {"name": "the phonons' Boltzmann equation with three-phonon, four-phonon and isotope scattering, and wave-like tunnelling between branches, on forces from r²SCAN", "program": "The DFT code, phono3py 4.13 and FourPhonon 1.3, with our own scripts for the force constants", "known_error": "In our test of r²SCAN near 300 K on 7 crystals with such strongly damped phonons, it was typically a factor of 1.4 from the measured value, and mostly too low."}, "notes": ["The crystal is taken as perfectly ordered, and any mixing of its elements on one kind of site, as in a solid solution, would usually lower the conductivity, and greatly if their masses differ widely.", "The conductivity is a mean over directions, for the perfect lattice as it is at 0 K, whether or not that survives to this temperature.", "The force constants were fitted to the forces in 70 randomly displaced supercells, with Born charges found by perturbation theory with r²SCAN.", "The strongest bonds set the cubic forces' share, which says little of a loosely held atom.", "The carriers' medians are weighted by the heat that each mode carries, and that of the free path needn't be the product of the other two. These medians follow whichever modes still carry the heat, so more scattering can raise them.", "Branches are counted from the lowest at each wavevector.", "The phonons' mesh has 315 wavevectors, and a listed mode's share of the heat is that of all its equivalent wavevectors together. The modes nearest Γ also stand for the longer waves that the mesh misses, so their shares, and those of the lowest frequencies, depend on the mesh.", "Tunnelling between branches is in the conductivity, and is left out of the shares of the heat and of the medians.", "Wavevectors q are in the reciprocal axes of the conventional cell.", "The values leave out spin–orbit coupling.", "The remaining notes are on the crystal's structure and ground state.", "In a wide-gap oxide of Ti, V, Nb, Ta, Mo or W, the gap in r²SCAN is typically 0 to 15% below the measured edge of absorption, by our tests."], "caution": "Some of these results are doubtful; see the notes after them.", "structure": {"cell": {"a": 5.404, "b": 5.514, "c": 9.388, "beta": 124.96}, "sites": [["Ca", "4e", 0.2383, 0.045, 0.7486], ["Ga", "2a", 0, 0, 0], ["Ta", "2d", 0.5, 0, 0.5], ["O", "4e", 0.1639, 0.2073, 0.4573], ["O", "4e", 0.2494, 0.7086, 0.4555], ["O", "4e", 0.3332, 0.023, 0.2498]], "relaxed_in": "r²SCAN", "starting_structure": "a guess, made by putting other elements into a known structure and scaling its cell"}, "values": {"conductivity_W_per_m_K": 3.2, "conductivity_by_axis_W_per_m_K": {"a": 3.2, "b": 3.0, "c": 3.2}, "principal_conductivities_W_per_m_K": [3.0, 3.2, 3.3], "isotopically_pure_conductivity_W_per_m_K": 3.2, "conductivity_in_100_nm_grains_W_per_m_K": 2.8, "conductivity_by_axis_within_one_100_nm_grain_W_per_m_K": {"a": 2.8, "b": 2.6, "c": 2.8}, "frequency_below_which_heat_is_carried_in_100_nm_grains_cm-1": {"50%": 86, "90%": 351}, "percent_of_heat_by_the_lowest_three_branches_in_100_nm_grains": 62, "lattice_thermal_diffusivity_mm2_per_s": 0.94, "isochoric_heat_capacity_MJ_per_m3_K": 3.37, "heat_carriers": {"median_free_path_nm": 13, "median_speed_km_per_s": 3.4, "median_lifetime_ps": 3.4, "percent_of_heat_capacity_that_carries_half_the_heat": 0.58}, "frequency_below_which_heat_is_carried_cm-1": {"50%": 79, "90%": 308}, "percent_of_heat_by_frequency_cm-1": {"0 to 50": 23, "50 to 100": 45, "100 to 150": 11, "150 to 200": 5, "200 to 250": 3, "250 to 300": 3, "300 to 350": 2, "350 to 400": 2, "400 to 450": 2, "over 450": 4}, "percent_of_heat_by_branch": {"1": 20, "2": 24, "3": 24, "4": 3, "5": 4, "6": 2, "7 to 60": 23}, "modes_that_carry_the_most_heat": [{"branch": 3, "at": "q = (1/9, 0, 0)", "equivalent_wavevectors": 2, "frequency_cm-1": 59, "speed_km_per_s": 6.7, "lifetime_ps": 11, "percent_of_heat": 4.2}, {"branch": 3, "at": "q = (1/9, 0, −1/5)", "equivalent_wavevectors": 2, "frequency_cm-1": 54, "speed_km_per_s": 6.6, "lifetime_ps": 9.0, "percent_of_heat": 3.3}, {"branch": 3, "at": "q = (0, 1/7, 1/5)", "equivalent_wavevectors": 4, "frequency_cm-1": 87, "speed_km_per_s": 6.5, "lifetime_ps": 4.9, "percent_of_heat": 3.2}, {"branch": 3, "at": "q = (0, 1/7, 0)", "equivalent_wavevectors": 2, "frequency_cm-1": 59, "speed_km_per_s": 6.5, "lifetime_ps": 7.0, "percent_of_heat": 3.0}, {"branch": 2, "at": "q = (0, 1/7, 0)", "equivalent_wavevectors": 2, "frequency_cm-1": 38, "speed_km_per_s": 4.2, "lifetime_ps": 15, "percent_of_heat": 2.7}, {"branch": 1, "at": "q = (0, 0, 1/5)", "equivalent_wavevectors": 2, "frequency_cm-1": 34, "speed_km_per_s": 3.8, "lifetime_ps": 18, "percent_of_heat": 2.4}, {"branch": 3, "at": "q = (1/9, 1/7, 0)", "equivalent_wavevectors": 4, "frequency_cm-1": 83, "speed_km_per_s": 6.4, "lifetime_ps": 3.5, "percent_of_heat": 2.2}, {"branch": 2, "at": "q = (0, 0, 1/5)", "equivalent_wavevectors": 2, "frequency_cm-1": 37, "speed_km_per_s": 4.1, "lifetime_ps": 15, "percent_of_heat": 2.2}], "heat_capacity_weighted_anharmonic_linewidth_percent_of_frequency": 5.0, "cubic_forces_at_classical_thermal_displacements_percent_of_harmonic": 20, "four_phonon_percent_of_heat_carrying_phonons_scattering": 11, "tunnelling_percent_of_conductivity": 28}, "ground_state": {"method": "r²SCAN", "program": "dft", "energy_above_hull_meV_per_atom": 0, "magnetic_order": "none"}, "notes_on_the_results": {"notes": ["The direction of the lowest principal value lies along b.", "The conductivity would be 10% higher without four-phonon scattering, and unchanged in the relaxation-time approximation.", "Our own correction for the longest sound waves, which phono3py's mesh samples poorly, gives 12% of the conductivity.", "The grains' walls are taken to scatter every phonon. The conductivity in grains includes 0.89 W/(m K) of tunnelling, which was calculated again with the walls' scattering added to the modes' widths. The values by axis within one grain include tunnelling.", "Tunnelling isn't calculated again for the mean values without four-phonon scattering and with one isotope of each element, but is held at 0.89 W/(m K).", "By the fitted force constants, the lowest optical mode at Γ is 99 cm⁻¹, moving the atoms mostly along a, with 65% of its kinetic energy on Ta, 15% on Ca and 13% on O; and the lowest mode of the waves that double the cell, at q = (0, 0, 1/2), is 76 cm⁻¹, moving the atoms mostly along a, with 52% of its kinetic energy on Ta, 19% on O, 16% on Ca and 13% on Ga. A mode can be low because its atoms are heavy, so these shares needn't show which atom is held most loosely.", "At 600 K its phonons are strongly damped. Heat then also shifts their frequencies, which is left out, and can change the value by a third or more.", "A separate calculation of its harmonic spectrum, by frozen waves, found no imaginary mode at its own wavevectors."]}, "run_times": {"this_property": ["Drawing of randomly displaced supercells: 2 s on 4 vCPUs (Intel Xeon).", "r²SCAN single point, 68 runs: from 8 s (60 atoms, 2×2×2 k-mesh) to 20 s (100 atoms, 6 k-points) on 16 vCPUs (AMD EPYC), summing to 15 min.", "r²SCAN single point, 6 runs (60 atoms, 6 k-points): 20 to 26 s each on 4 vCPUs (AMD EPYC), summing to 2.2 min.", "r²SCAN DFPT permittivity and Born charges with their ground state (20 atoms, 36 k-points, further k-points of its own for the field's response): 21 s on 16 vCPUs (AMD EPYC).", "phono3py and FourPhonon, phonon Boltzmann transport with three-phonon scattering and randomly sampled four-phonon processes, after a fit of force constants to given forces (20 atoms, 315 three-phonon q-points): 5.5 min on 16 vCPUs (Intel Xeon).", "Together these used 5.6 vCPU-hours."]}}